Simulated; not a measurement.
{"formula": "La3BeInS7", "space_group": "P6_3", "property": "Bader charges", "method": {"name": "r²SCAN, with Bader's analysis of the density", "program": "our DFT code", "known_error": "In our tests on over 100 crystals, our DFT code's and VASP's mean charges of an element differed by 0.01 e in the median, and by about 0.3 e at most, in perchlorates, where our DFT code's match a calculation with all the electrons."}, "notes": ["Sites are numbered by element in the order of the structure's list, and are given only where an element's atoms differ by 0.05 e or more.", "A Bader charge is not an oxidation state: in a salt it's usually smaller, and in an alloy it also counts how the atoms share the space.", "Our own script averages the atoms' charges, and gives any maximum of the density on a bond between two like atoms of a non-metal or metalloid to those atoms.", "The remaining notes are on the crystal's structure and ground state.", "The gap in r²SCAN is typically 20 to 30% too narrow, by our tests."], "values": {"mean_charges_e": {"La": 1.95, "Be": 1.68, "In": 1.37, "S": -1.27}, "charges_of_unlike_sites_e": {"S1": -1.35, "S2": -1.17, "S3": -1.35}, "mean_basin_volumes_Å3": {"La": 21.3, "Be": 2.1, "In": 14.0, "S": 28.6}}, "structure": {"cell": {"a": 10.202, "c": 6.213}, "sites": [["La", "6c", 0.1416, 0.3947, 0], ["Be", "2b", "1/3", "2/3", 0.4124], ["In", "2a", 0, 0, 0.2943], ["S", "2b", "1/3", "2/3", 0.759], ["S", "6c", 0.0871, 0.2364, 0.5525], ["S", "6c", 0.1133, 0.5916, 0.282]], "relaxed_in": "r²SCAN", "starting_structure": "a calculated one from the Materials Project"}, "ground_state": {"method": "r²SCAN", "program": "our DFT code", "energy_above_hull_meV_per_atom": 76, "magnetic_order": "none"}, "run_times": {"this_property": ["Our DFT code, r²SCAN single point with Bader charges (24 atoms, 96 k-points): 18 s on 16 vCPUs (AMD EPYC)."]}}